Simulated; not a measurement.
{"material": "P6₃/mmc BN(0001) on Fm-3m NbN(100)", "what": "A dielectric film's permittivity, and the inverse capacitance of its ideal interface, calculated in r²SCAN+rVV10", "check_against_measurements": "The interface capacitance from this method failed its check against measurements, so it is only an ideal, abrupt interface's and shouldn't be taken for a real device's. On six measured capacitors it did worse than guessing, being about 60 m²/F too low for two of amorphous Al₂O₃, for which sapphire stood in, and from 7 too low to 9 too high for the others. The permittivities were far better than guessing, but also missed the bars that were set beforehand: the static one through a few crystals with soft modes, and the electronic one narrowly.", "cell": {"method": "Both lattices are from r²SCAN+rVV10 in VASP, and the electrode is strained to fit the film. This is the pair's smallest fit, whose faces needn't be those that would grow. The learned potential PET-MAD, with D3's dispersion, relaxed 32 placings and chose the endings and how the two lie. r²SCAN+rVV10 in our DFT code then relaxed the stack to 0.01 eV/Å, within any symmetry that it nearly had, and with the electrode's last 3 Å held where that potential left it. The DFT runs have no spin. It wasn't searched for unstable modes, and nothing tests whether the two would react.", "film": {"bulk_lattice_lengths_A": [2.502, 2.502, 6.471], "atoms": 144, "thickness_between_outer_atoms_A": 23.0, "plane_at_the_interface_before_relaxing": "9 B and 9 N"}, "electrode": {"bulk_lattice_lengths_A": [4.404, 4.404, 4.404], "atoms": 50, "thickness_between_outer_atoms_A": 9.1, "plane_at_the_interface_before_relaxing": "5 Nb and 5 N", "strain_in_the_plane": "+2.3% and −1.6%"}, "shortest_distance_across": "2.88 Å, from the electrode's N to the film's B"}, "definitions": "The permittivity is along the film's normal. For a film of thickness t, 1/C per area is t/(ε ε₀) plus this one interface's inverse capacitance, and a capacitor's other interface adds its own. t counts from where the film would begin if all its atoms had the density of its middle, and each Å by which that plane is moved into the film adds 11.29/ε m²/F. A negative value only means that the film acts thinner than t. The added oxide thickness is the same quantity in Å of SiO₂. The electrode's imperfect screening is included. A small part of that, the Fermi level's rise within its bands, was worked out from its levels outside the program. Here t counts from 1.25 Å above the electrode's highest atom. Our DFT code's own output counts t from the input's dielectric_boundary, midway between the two sides, and lacks that small part, so it prints another value.", "with_relaxed_ions": {"method": "r²SCAN+rVV10, on 6×3 k-points with 0.15 eV of Gaussian smearing. A charged sheet over the film draws in 3×10¹² electrons per cm², and the values come from a straight line through the potential's change in the film. The ions relax in its field, at 0 K, with the film free along its normal and in shear but clamped in its plane. Constant forces cancel those that the first relaxation left.", "program": "Our DFT code (PAW, 500 eV)", "known_error": "The permittivity was a median of 4% from measurements at room temperature, on 39 crystals, but four of the five measured above 30 came out 18 to 110% too high. The inverse capacitance failed its check, and in trials on about 40 stacks a thicker film, a tighter relaxation or an electrode's finer k-mesh moved it by up to 0.8 m²/F, but for one that then fell into another structure.", "errors_from_the_lines_bend_and_any_leak_alone": {"permittivity": 0.004, "inverse_capacitance_m2_per_F": 0.05}, "static_permittivity": 3.27, "inverse_interface_capacitance_m2_per_F": -0.8, "added_oxide_thickness_A": -0.3}, "with_frozen_ions": {"method": "r²SCAN+rVV10, on 6×3 k-points with 0.15 eV of Gaussian smearing. A charged sheet over the film draws in 3×10¹² electrons per cm², and the values come from a straight line through the potential's change in the film. The ions are frozen.", "program": "Our DFT code (PAW, 500 eV)", "known_error": "The permittivity was 5% too high on average, against 36 measured crystals. This inverse capacitance wasn't compared with measurements. A k-mesh twice as fine moved it by up to 0.3 m²/F on ten electrodes. VASP repeated it within 0.5 on five of the six stacks that had a value in both codes.", "errors_from_the_lines_bend_and_any_leak_alone": {"permittivity": 0.003, "inverse_capacitance_m2_per_F": 0.05}, "electronic_permittivity": 2.74, "inverse_interface_capacitance_m2_per_F": -0.1, "added_oxide_thickness_A": 0.0}, "bulk_crystal": {"method": "The dielectric response of the film's bulk crystal in r²SCAN+rVV10, along the film's normal, at 0 K and in a fixed cell", "program": "our DFT code", "known_error": "Against measurements, the electronic value was 5% too high on average (41 crystals). The static one was a median of 5% off (43), but up to 60% too high where a mode is soft, and over three times too high in rutile.", "pressure_at_this_lattice_GPa": -0.4, "static_permittivity": 3.34, "electronic_permittivity": 2.77}, "structure": {"about": "As relaxed above. The first 144 atoms are the film's.", "cell_in_the_plane_A": [[0.0, 4.334], [-11.26, -2.167]], "symbols": "B N B N B N B N B N B N B N B N B N B N B N B N B N B N B N B N B N B N B N B N B N B N B N B N B N B N B N B N B N B N B N B N B N B N B N B N B N B N B N B N B N B N B N B N B N B N B N B N B N B N B N B N B N B N B N B N B N B N B N B N B N B N B N B N B N B N B N B N B N B N B N B N Nb N Nb N Nb N Nb N Nb N Nb N Nb N Nb N Nb N Nb N Nb N Nb N Nb N Nb N Nb N Nb N Nb N Nb N Nb N Nb N Nb N Nb N Nb N Nb N Nb N", "positions_A": "-10.48 1.47 40.82; -9.23 0.75 40.82; -9.22 0.75 37.54; -10.47 1.47 37.54; -10.46 1.48 34.27; -9.21 0.75 34.27; -9.20 0.75 31.00; -10.45 1.47 31.00; -10.43 1.46 27.74; -9.18 0.74 27.74; -9.16 0.71 24.48; -10.41 1.44 24.48; -10.40 1.41 21.22; -9.15 0.68 21.21; -9.15 0.66 17.85; -10.39 1.38 18.02; -7.97 1.47 40.82; -6.72 0.75 40.82; -6.72 0.75 37.54; -7.97 1.47 37.54; -7.96 1.48 34.27; -6.71 0.75 34.27; -6.69 0.75 31.00; -7.95 1.47 31.00; -7.93 1.46 27.74; -6.67 0.74 27.74; -6.66 0.71 24.47; -7.91 1.44 24.47; -7.90 1.41 21.21; -6.65 0.68 21.20; -6.64 0.65 17.95; -7.89 1.38 17.81; -9.23 -0.70 40.82; -7.97 2.92 40.82; -7.97 2.92 37.54; -9.22 -0.69 37.54; -9.21 -0.69 34.27; -7.96 -1.41 34.27; -7.95 -1.42 31.00; -9.20 -0.69 31.00; -9.18 -0.71 27.74; -7.93 -1.43 27.74; -7.91 -1.45 24.48; -9.16 -0.73 24.48; -9.15 -0.76 21.22; -7.90 2.85 21.20; -7.89 2.83 17.85; -9.15 -0.79 17.81; -5.47 1.47 40.82; -4.22 0.75 40.82; -4.22 0.75 37.54; -5.47 1.47 37.54; -5.46 1.48 34.27; -4.21 0.75 34.27; -4.19 0.75 31.00; -5.44 1.47 31.00; -5.42 1.46 27.74; -4.17 0.74 27.74; -4.16 0.71 24.48; -5.41 1.44 24.48; -5.40 1.41 21.21; -4.14 0.68 21.21; -4.15 0.66 17.91; -5.39 1.38 18.02; -6.72 -0.70 40.82; -5.47 2.92 40.82; -5.47 2.92 37.54; -6.72 -0.69 37.54; -6.71 -0.69 34.27; -5.46 2.92 34.27; -5.44 2.92 31.00; -6.69 -0.69 31.00; -6.67 -0.71 27.74; -5.42 2.91 27.74; -5.41 2.88 24.48; -6.66 -0.73 24.47; -6.65 -0.76 21.20; -5.40 2.85 21.21; -5.40 2.82 17.97; -6.65 -0.79 17.99; -2.97 1.47 40.82; -1.72 0.75 40.82; -1.72 0.75 37.54; -2.97 1.47 37.54; -2.96 1.48 34.27; -1.70 0.75 34.27; -1.69 0.75 31.00; -2.94 1.47 31.00; -2.92 1.46 27.74; -1.67 0.74 27.74; -1.65 0.71 24.48; -2.91 1.44 24.48; -2.89 1.41 21.22; -1.64 0.68 21.23; -1.63 0.66 17.99; -2.89 1.38 17.86; -4.22 3.64 40.82; -2.97 2.92 40.82; -2.97 2.92 37.54; -4.22 3.64 37.54; -4.21 3.64 34.27; -2.96 2.92 34.27; -2.94 2.92 31.00; -4.19 3.64 31.00; -4.17 3.63 27.74; -2.92 2.91 27.74; -2.91 2.88 24.48; -4.16 3.60 24.48; -4.14 3.57 21.21; -2.89 2.85 21.22; -2.88 2.83 17.90; -4.15 3.55 17.88; -11.73 -0.70 40.82; -10.48 -1.42 40.82; -10.47 -1.41 37.54; -0.46 1.47 37.54; -0.45 1.48 34.27; -10.46 -1.41 34.27; -10.45 -1.42 31.00; -0.44 1.47 31.00; -0.42 1.46 27.74; -10.43 -1.43 27.74; -10.41 -1.45 24.48; -0.40 1.44 24.48; -11.65 -0.76 21.23; -10.40 -1.48 21.22; -10.40 -1.51 17.98; -0.39 1.38 18.09; -1.72 3.64 40.82; -11.73 0.75 40.82; -0.46 2.92 37.54; -1.72 3.64 37.54; -1.70 3.64 34.27; -0.45 2.92 34.27; -0.44 2.92 31.00; -1.69 3.64 31.00; -1.67 3.63 27.74; -0.42 2.91 27.74; -0.40 2.88 24.48; -1.65 3.60 24.48; -1.64 3.57 21.23; -11.65 0.68 21.23; -0.39 2.82 18.06; -1.64 3.55 18.02; -9.35 -0.90 6.28; -9.35 1.27 6.00; -9.35 1.27 8.20; -9.35 -0.90 8.39; -9.17 -0.94 10.65; -9.34 1.25 10.55; -9.31 1.36 12.83; -9.59 -0.81 12.73; -9.46 -0.90 14.78; -9.61 1.28 15.07; -2.60 1.27 6.28; -2.60 3.43 6.00; -2.59 3.43 8.20; -2.59 1.26 8.39; -2.43 1.34 10.61; -2.68 3.49 10.52; -2.80 3.30 12.78; -2.73 1.03 12.72; -2.62 1.35 14.74; -2.62 3.50 15.07; -0.35 3.43 6.28; -0.34 1.27 6.00; -0.34 1.27 8.20; -0.34 3.43 8.39; -0.50 3.37 10.56; -0.21 1.22 10.46; -0.55 1.36 12.64; -0.27 3.53 12.70; -0.50 3.44 14.72; -0.44 1.29 14.99; -7.10 1.27 6.28; -7.10 -0.90 6.00; -7.10 -0.90 8.20; -7.10 1.26 8.39; -6.96 1.34 10.65; -7.05 -0.83 10.42; -7.31 -0.99 12.67; -7.02 1.19 12.83; -7.47 1.28 14.81; -7.22 -0.91 14.95; -4.85 -0.90 6.28; -4.85 1.27 6.00; -4.85 1.27 8.20; -4.85 -0.90 8.39; -4.92 3.38 10.61; -4.72 1.23 10.40; -4.91 1.33 12.58; -5.05 -0.84 12.78; -4.72 -0.91 14.79; -4.86 1.28 14.94"}, "run_times": ["structure search with the learned potential PET-MAD and D3 (194 atoms): 600 s on 16 vCPUs (Intel Xeon).", "r²SCAN+rVV10 relaxation of the stack in our DFT code (194 atoms): 1,718 s on 32 vCPUs (AMD EPYC).", "r²SCAN+rVV10 gating of the stack with frozen ions in our DFT code (194 atoms): 453 s on 32 vCPUs (AMD EPYC).", "r²SCAN+rVV10 gating of the stack with relaxed ions in our DFT code (194 atoms): 2,888 s on 60 vCPUs (Intel Xeon).", "r²SCAN+rVV10 dielectric response of the bulk crystal in our DFT code (4 atoms): 15 s on 16 vCPUs (AMD EPYC)."]}